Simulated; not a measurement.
{"formula": "C22H24Eu2O16", "space_group": "P-1", "property": "refractive index and optical absorption", "method": {"name": "r²SCAN+rVV10 by independent particles, moved to HSE06's gap, without excitons, local fields, phonons or spin–orbit coupling", "program": "dft", "known_error": "We have no test on magnets, and in our tests on 54 other crystals with direct gaps over 1.2 eV, it missed the refractive index measured below the gap by 3% on average."}, "notes": ["Spin–orbit coupling, which is left out, splits a partly filled f shell, and may change the gap and this spectrum markedly.", "The onsets share the error of HSE06's gap. We have no test on trivalent europium, whose empty 4f level may set the gap, and in our tests on three chalcogenides of divalent europium, whose gaps start from 4f levels, HSE06 was 1 to 1.5 eV narrower than the measured gap.", "Coordinates of k are in the reciprocal axes of the conventional cell.", "The remaining notes are on the crystal's structure and ground state.", "r²SCAN puts Eu's filled 4f levels too high, which narrows the gap of a compound of divalent Eu or closes it, and its volume can be 5% too small. It also binds trivalent Eu too weakly, by about 0.6 eV for each Eu atom beyond its usual error, in our test against measurement.", "Beside the open 4f shell of trivalent Ce, Eu or Yb, the gap in r²SCAN+rVV10 usually opens at the 4f levels, and was 4 to 8 times too narrow in our tests on five oxides.", "r²SCAN+rVV10 can choose the wrong magnetic order, or give one to a crystal that really has none."], "caution": "Some of these results are doubtful; see the notes after them.", "structure": {"cell": {"a": 6.777, "b": 9.858, "c": 10.57, "alpha": 90.91, "beta": 110.65, "gamma": 108.13}, "sites": [["Eu", "2i", 0.246, 0.4091, 0.0802], ["H", "2i", -0.0061, 0.6499, 0.6756], ["H", "2i", 0.1204, 0.8825, 1.0114], ["H", "2i", 0.1175, 0.8672, 0.3467], ["H", "2i", 0.1411, 0.4143, 0.5838], ["H", "2i", 0.1346, 0.6041, 0.4301], ["H", "2i", 0.2373, 0.7662, 0.0447], ["H", "2i", 0.187, 0.8421, 0.5895], ["H", "2i", 0.2721, 0.6726, 0.6849], ["H", "2i", 0.0915, 0.1436, 0.87], ["H", "2i", 0.3306, 0.252, 0.8752], ["H", "2i", 0.4272, 0.3257, 0.4531], ["H", "2i", 0.3847, 0.0576, 0.7655], ["C", "2i", 0.0219, 0.472, 0.569], ["C", "2i", 0.1172, 0.5964, 0.6869], ["C", "2i", 0.2333, 0.1134, 0.2385], ["C", "2i", 0.1748, 0.5451, 0.8238], ["C", "2i", 0.2, 0.9618, 0.4236], ["C", "2i", 0.2679, 0.0979, 0.3846], ["C", "2i", 0.2406, 0.9477, 0.56], ["C", "2i", 0.3747, 0.2197, 0.4829], ["C", "2i", 0.3501, 0.0687, 0.6586], ["C", "2i", 0.4169, 0.2053, 0.6201], ["C", "2i", 0.4658, 0.6643, 0.2762], ["O", "2i", 0.1206, 0.0053, 0.1489], ["O", "2i", 0.0295, 0.5046, 0.8782], ["O", "2i", 0.116, 0.7892, -0.0245], ["O", "2i", 0.1956, 0.2442, 0.8928], ["O", "2i", 0.3257, 0.2378, 0.214], ["O", "2i", 0.3667, 0.5376, 0.8859], ["O", "2i", 0.4171, 0.6784, 0.1492], ["O", "2i", 0.4175, 0.541, 0.3116]], "relaxed_in": "r²SCAN+rVV10", "starting_structure": "a measured one from the Crystallography Open Database"}, "values": {"refractive_index_at_long_wavelengths": 1.68, "electronic_permittivity": 2.83, "refractive_index_at_589_nm": 1.74, "refractive_index_at_589_nm_by_polarisation": {"at 8° from a": 1.57, "at 28° from c": 1.79, "at 40° from b": 1.83}, "birefringence_at_long_wavelengths": 0.212, "birefringence_at_589_nm": 0.263, "abbe_number": null, "onset_of_direct_absorption_at_1_per_μm_eV": 2.54, "onset_above_band_gap_eV": 0.05, "onset_of_direct_absorption_at_10_per_μm_eV": 5.89, "direct_absorption_at_589_nm_per_μm": 0, "efficiency_of_an_ideal_solar_cell_0.5_μm_thick_by_direct_absorption_percent": 10.7}, "ground_state": {"method": "r²SCAN+rVV10", "program": "dft", "energy_above_hull_meV_per_atom": 112, "magnetic_order": "ferromagnetic", "kind_of_order_is_decided_in_this_method": false}, "notes_on_the_results": {"notes": ["Every transition is moved up by 2.04 eV, which makes the least direct gap 2.54 eV, as in HSE06. The band gap in HSE06 is 2.50 eV, and without phonons nothing is absorbed between the two.", "The transition across r²SCAN+rVV10's least direct gap, at the zone-boundary point k = (0, 0.5, −0.5), is forbidden or nearly so: its Kane energy 2|p|²/m is under 0.01 eV. No transition at that point up to 3.0 eV higher has a mean Kane energy of 1 eV.", "Some polarisation reaches 1 per μm at 2.54 eV, and at 2.68 eV all of them do, a spread of 0.13 eV. The first polarisation lies at 18° from b and the last at 3° from a, 80° apart.", "Up to 10 eV, the mean ε₂, smoothed, has 5 peaks, of which the lowest in energy and the most prominent are 0.48 at 2.7 eV, 3.1 at 6.5 eV, 3.2 at 6.9 eV and 1.8 at 8.6 eV.", "The mean index rises by 0.1676 from 656 to 486 nm, for an Abbe number of 4.4, which doesn't count, since the crystal absorbs at or near those wavelengths.", "Sunlight (AM1.5G) offers 6.3 mA/cm² above the band gap of 2.50 eV, of which a film 500 nm thick on a mirror, with no reflection at its front, absorbs 5.3. With only the radiative loss of a perfect absorber with that gap, a film's efficiency would be 10.7%. That is as uncertain as the absorption near the edge.", "The shift exceeds the gap that it corrects, so the strength of the absorption near the edge is uncertain. Where that absorption is strong, the index is uncertain too, even at long wavelengths. In a magnet one shift for all transitions is crude, and those within an ion's own shell, which colour many such crystals, are missing. Local fields would lower the index and the absorption most for light polarised perpendicular to its layers. In our tests on four layered semiconductors, that index less the one within the layers was 0.2 to 0.6 too high, so a large birefringence may be half the real one, and a small one many times too small or of the wrong sign. r²SCAN+rVV10 misplaces the f levels of Eu, so the transitions from or to them are unreliable.", "The remaining notes are on the crystal's structure and ground state.", "The crystal's relaxation moved far from the starting structure.", "Its Eu has a moment of about 6 μB, which marks it as trivalent, or nearly so. The real trivalent ion has no moment in its ground state, since its orbital moment, which is left out here, cancels its spin. r²SCAN+rVV10 also puts its one empty majority-spin 4f level at or just above the Fermi level, which closes any real gap or makes it far too narrow.", "The magnetic order is undecided, since the lowest states are too close to rank with confidence."]}, "run_times": {"this_property": ["HSE06 single point with band energies (64 atoms, 12 k-points, bands at 6 k-points, spin-polarised): 1.9 min on 32 vCPUs (AMD EPYC).", "r²SCAN+rVV10 single point with independent-particle optics, 2 runs (64 atoms, 80 k-points, spin-polarised): 6.7 min (1 k-point for the optics, 100 empty bands) and 74 min (176 empty bands) on 16 vCPUs (AMD EPYC).", "Together these used 23 vCPU-hours."]}}